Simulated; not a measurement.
{"material": "Fm-3m Rh₂P(100) on Fddd TiSi₂(111)", "family": "joints between two conductors", "design": {"substrate": "TiSi2", "film": "Rh2P", "fit": 1}, "method": "One abrupt interface between two stoichiometric slabs in vacuum, at 0 K, with the film strained to the substrate. Indices are on the axes of each space group's standard setting. Each crystal was relaxed beforehand in r²SCAN+rVV10 in VASP. The learned potential PET-MAD ranked its faces and endings, and with D3 chose the arrangement, and but for magnetic metals and some other magnets set the film's thinning and inner displacements and each slab's far face, which DFT holds as they are. r²SCAN+rVV10 in our DFT code (PAW, 480 eV, dipole correction) relaxed up to 6 Å on each side of the interface, and the same atoms of each slab alone, for up to three pairs of endings. The values are those of the pair with the highest work of separation less the cost of its two cuts, which is the potential's less what the bare slabs gain in DFT.", "check_against_measurements": {"summary": "The works were compared with published values for 30 pairs. The 6 pairs of solid elements, whose values rest on estimated surface energies, were 0.27 J/m² off (root mean square), but the 24 of a metal on a carbide, nitride or boride, mostly measured as liquid drops and then raised by 28% (the median by which the solid metals' calculated surface energies exceed their liquids' measured surface tensions), were 1.3 J/m² too high on average, and their differences hardly beat predicting none (1.15 against 1.26 J/m²). The work functions of 41 faces, nearly all of elements, were 0.31 eV off, and 0.11 eV too low on average. Works between other compounds, and the distance, are unchecked. About a fifth of the library was added after this comparison: most of its magnets, ordered alloys and semimetals, every crystal of over 24 atoms, and those with Pr, Nd or a noble gas.", "properties": {"work of separation": {"bar": "missed, with an error in a change of 1.18 J/m², against a bar of 0.45 and 1.44 for predicting no change", "least_change_taken_as_resolved": "1.45 J/m²"}, "contact potential": {"bar": "missed, with an error in a change of 0.41 eV, against a bar of 0.30 and 0.82 for predicting no change", "least_change_taken_as_resolved": "0.45 eV"}}}, "warnings": ["Nothing tests how far the two crystals would react in time, or whether this interface could be grown. Other faces, endings or oxygen contents can give very different values."], "caution": "Some of these results are doubtful; see the notes after them.", "substrate": {"formula": "TiSi2", "space_group": "Fddd", "lattice_lengths_A": [4.777, 8.226, 8.508], "face": "(111)", "cells_in_the_ending": 1, "outer_planes_before_relaxing": "Si, Si at 0.9 Å, Ti at 1.3 Å, Ti at 2.2 Å (the cut goes through a plane of Si₂, and leaves it partly filled, with Si)", "on_the_relaxed_bare_face": "each element's outermost atom lies at a depth of 0.0 Å for Si and 1.0 Å for Ti", "bare_work_function_eV": 4.59}, "film": {"formula": "Rh2P", "space_group": "Fm-3m", "lattice_lengths_A": [5.498, 5.498, 5.498], "face": "(100)", "cells_in_the_ending": 1, "outer_planes_before_relaxing": "Rh₂, P at 1.4 Å, Rh₂ at 2.7 Å", "on_the_relaxed_bare_face": "each element's outermost atom lies at a depth of 0.0 Å for Rh and 1.2 Å for P", "note": "The lattice lengths are the unstrained crystal's, and the bare levels the strained film's.", "bare_work_function_eV": 4.86}, "fit": "6 cells of Rh₂P(100) on 4 of TiSi₂(111), with [011] along [2-1-1], in 90.0 Å² and 186 atoms; the film is strained by +1.9% and −2.6% in the plane and +0.3% along its normal", "values": {"work_of_separation_J_per_m2": 4.89, "shortest_distance_across_A": 2.19, "contact_potential_eV": 0.27}, "standard_errors": {}, "definitions": {"work_of_separation_J_per_m2": "The energy to part the interface into two relaxed slabs, with the film still strained.", "shortest_distance_across_A": "The shortest distance between an atom of the substrate and one of the film.", "contact_potential_eV": "The film's work function less the substrate's, on the bare faces that join."}, "search": ["the learned potential PET-MAD, with D3's dispersion, relaxed 32 placings of 2 pairs of endings, and has a work of separation of 5.37 J/m² for this one", "TiSi₂ ends, before relaxing and in one cell of its face, in Si, Si at 0.9 Å, Ti at 1.3 Å, Ti at 2.2 Å (the cut goes through a plane of Si₂, and leaves it partly filled, with Si)", "Rh₂P ends, before relaxing and in one cell of its face, in Rh₂, P at 1.4 Å, Rh₂ at 2.7 Å"], "other_endings": [], "bonding": "shortest distance across 2.19 Å (Rh–Si, the film's atom first); contacts within 1.17 times their covalent radii and 0.7 Å of both atoms' shortest: Rh–Si 28.9 per nm² at 2.19–2.78 Å, Rh–Ti 5.6 per nm² at 2.61–2.96 Å", "structure": {"cell_A": [[5.956, 4.729, 0.0], [-7.114, 9.458, 0.0], [0.0, 0.0, 40.96]], "symbols": "Si Si Ti Ti Si Si Si Si Ti Ti Si Si Si Si Ti Ti Si Si Si Si Ti Ti Si Si Si Si Ti Ti Si Si Si Si Ti Ti Si Si Si Si Ti Ti Si Si Si Si Ti Ti Si Si Si Si Ti Ti Si Si Si Si Ti Ti Si Si Si Si Ti Ti Si Si Si Si Ti Ti Si Si Si Si Ti Ti Si Si Si Si Ti Ti Si Si Si Si Ti Ti Si Si Si Si Ti Ti Si Si P Rh Rh P Rh Rh P Rh Rh P Rh Rh P Rh Rh P Rh Rh P Rh Rh P Rh Rh P Rh Rh P Rh Rh P Rh Rh P Rh Rh P Rh Rh P Rh Rh P Rh Rh P Rh Rh P Rh Rh P Rh Rh P Rh Rh P Rh Rh P Rh Rh P Rh Rh P Rh Rh P Rh Rh P Rh Rh P Rh Rh P Rh Rh P Rh Rh P Rh Rh P Rh Rh", "substrate_atoms": 96, "positions_from_the_learned_potential_A": [[-1.16, 3.97, 6.72], [1.33, 6.76, 7.3], [-2.3, 9.04, 7.64], [-1.12, 6.27, 8.44], [0.12, 8.48, 9.05], [1.29, 5.67, 9.79], [-2.34, 7.9, 10.06], [-1.18, 5.14, 11.03], [0.07, 7.31, 11.34], [-2.32, 9.24, 12.25], [-2.3, 6.72, 12.57], [0.08, 8.63, 13.5], [0.02, 6.13, 13.78], [-2.36, 8.04, 14.71], [-2.34, 5.52, 15.04], [0.06, 7.41, 15.96], [0.08, 4.88, 16.27], [-2.25, 6.81, 17.22], [-1.22, 9.1, 17.34], [0.17, 6.2, 18.32], [1.26, 8.48, 18.84], [-2.53, 5.74, 19.71], [-1.11, 7.84, 19.57], [-0.01, 5.73, 20.7], [0.04, 8.7, 6.72], [-3.42, 6.76, 7.3], [-1.1, 13.77, 7.64], [0.08, 11.0, 8.44], [-4.63, 8.48, 9.05], [-3.47, 5.67, 9.79], [-1.14, 12.63, 10.06], [0.02, 9.87, 11.03], [-4.68, 7.31, 11.34], [-1.12, 13.97, 12.25], [-1.1, 11.45, 12.57], [-4.67, 8.63, 13.5], [1.22, 10.86, 13.78], [-1.16, 12.77, 14.71], [-1.14, 10.25, 15.04], [-4.7, 7.42, 15.94], [1.29, 9.6, 16.24], [-1.1, 11.6, 17.15], [-5.99, 9.13, 17.32], [1.22, 10.93, 18.27], [-3.56, 8.43, 18.68], [-1.33, 10.44, 19.46], [-0.11, 12.64, 19.45], [0.81, 10.9, 20.68], [-4.72, 8.7, 6.72], [-2.22, 11.49, 7.3], [1.26, 4.31, 7.64], [-4.68, 11.0, 8.44], [3.68, 3.76, 9.05], [-2.27, 10.4, 9.79], [1.22, 3.17, 10.06], [-4.74, 9.87, 11.03], [-3.48, 12.04, 11.34], [1.24, 4.51, 12.25], [1.26, 1.99, 12.57], [3.64, 3.9, 13.5], [-3.54, 10.86, 13.78], [1.2, 3.32, 14.71], [-5.89, 10.25, 15.04], [-3.53, 12.19, 15.96], [-3.5, 9.66, 16.23], [1.23, 2.15, 17.21], [2.36, 4.33, 17.55], [-3.64, 10.97, 18.34], [-2.41, 13.17, 18.69], [-5.8, 10.31, 19.52], [2.43, 2.9, 20.39], [-2.52, 8.94, 21.04], [3.59, 3.97, 6.72], [0.13, 2.03, 7.3], [2.46, 9.04, 7.64], [3.64, 6.27, 8.44], [-1.08, 3.76, 9.05], [0.09, 0.94, 9.79], [2.42, 7.9, 10.06], [3.57, 5.14, 11.03], [-1.13, 2.58, 11.34], [2.44, 9.24, 12.25], [2.46, 6.72, 12.57], [-1.12, 3.9, 13.5], [4.78, 6.13, 13.78], [2.4, 8.04, 14.71], [2.42, 5.52, 15.04], [-1.17, 2.73, 15.97], [4.81, 4.94, 16.27], [2.52, 6.83, 17.29], [-2.33, 4.34, 17.6], [4.8, 6.23, 18.4], [0.08, 3.72, 18.93], [2.49, 5.59, 19.75], [3.06, 8.04, 20.62], [5.14, 5.2, 20.73], [-5.1, 9.3, 34.24], [-0.63, 12.85, 33.0], [-3.91, 7.73, 33.04], [5.3, 4.97, 31.64], [0.83, 1.42, 30.26], [-0.63, 12.85, 30.27], [-5.1, 9.3, 28.9], [-0.63, 12.85, 27.52], [0.83, 1.42, 27.53], [5.3, 4.96, 26.15], [0.83, 1.42, 24.78], [-3.62, 10.48, 24.76], [-5.16, 9.33, 23.33], [-0.62, 12.88, 21.79], [0.83, 1.51, 22.01], [-2.73, 6.15, 34.24], [1.74, 9.7, 33.0], [-1.54, 4.57, 33.04], [0.55, 11.27, 31.64], [-3.91, 7.73, 30.26], [1.74, 9.69, 30.27], [-2.73, 6.15, 28.9], [1.74, 9.7, 27.52], [-3.91, 7.73, 27.53], [0.55, 11.29, 26.15], [-3.93, 7.73, 24.77], [-1.25, 7.33, 24.81], [-2.71, 6.12, 23.44], [1.84, 9.56, 22.11], [-3.97, 7.63, 22.07], [-0.36, 3.0, 34.24], [4.11, 6.54, 33.0], [0.83, 1.42, 33.04], [2.92, 8.12, 31.64], [-1.54, 4.57, 30.26], [4.11, 6.54, 30.27], [-0.36, 3.0, 28.9], [4.11, 6.54, 27.52], [-1.54, 4.57, 27.53], [2.93, 8.12, 26.17], [-1.53, 4.57, 24.79], [1.14, 4.18, 24.79], [-0.33, 3.0, 23.46], [4.08, 6.6, 22.13], [-1.49, 4.55, 22.04], [-2.12, 11.67, 34.24], [-3.61, 10.48, 33.0], [-0.94, 10.09, 33.04], [2.32, 2.6, 31.64], [3.81, 3.78, 30.26], [-3.61, 10.48, 30.27], [-2.12, 11.67, 28.9], [-3.61, 10.48, 27.52], [3.81, 3.78, 27.53], [2.33, 2.6, 26.15], [3.81, 3.78, 24.75], [-0.63, 12.86, 24.73], [-2.11, 11.69, 23.37], [-3.66, 10.6, 21.99], [3.82, 3.83, 22.0], [0.25, 8.51, 34.24], [-1.24, 7.33, 33.0], [1.44, 6.94, 33.04], [-2.42, 8.91, 31.64], [-0.94, 10.09, 30.26], [-1.24, 7.33, 30.27], [0.25, 8.51, 28.9], [-1.24, 7.33, 27.52], [-0.94, 10.09, 27.53], [-2.44, 8.92, 26.15], [-0.94, 10.1, 24.83], [1.74, 9.69, 24.82], [0.24, 8.5, 23.48], [-1.22, 7.29, 22.04], [-0.87, 10.12, 22.15], [2.62, 5.36, 34.24], [1.13, 4.18, 33.0], [3.81, 3.79, 33.04], [-0.05, 5.76, 31.64], [1.44, 6.94, 30.26], [1.13, 4.18, 30.27], [2.62, 5.36, 28.9], [1.13, 4.18, 27.52], [1.44, 6.94, 27.53], [-0.05, 5.75, 26.16], [1.43, 6.93, 24.78], [4.11, 6.54, 24.83], [2.61, 5.36, 23.4], [1.17, 4.18, 21.99], [1.45, 6.92, 22.02]], "relaxed_positions_A": [[-1.16, 3.97, 6.72], [1.33, 6.76, 7.3], [-2.3, 9.04, 7.64], [-1.12, 6.27, 8.44], [0.12, 8.48, 9.05], [1.29, 5.67, 9.79], [-2.34, 7.9, 10.06], [-1.18, 5.14, 11.03], [0.07, 7.31, 11.34], [-2.32, 9.24, 12.25], [-2.3, 6.72, 12.57], [0.08, 8.63, 13.5], [0.02, 6.13, 13.78], [-2.36, 8.04, 14.71], [-2.34, 5.52, 15.04], [0.05, 7.41, 15.98], [0.05, 4.88, 16.3], [-2.28, 6.82, 17.22], [-1.22, 9.1, 17.36], [0.14, 6.18, 18.37], [1.23, 8.47, 18.87], [-2.52, 5.74, 19.77], [-1.1, 7.84, 19.63], [-0.02, 5.71, 20.76], [0.04, 8.7, 6.72], [-3.42, 6.76, 7.3], [-1.1, 13.77, 7.64], [0.08, 11.0, 8.44], [-4.63, 8.48, 9.05], [-3.47, 5.67, 9.79], [-1.14, 12.63, 10.06], [0.02, 9.87, 11.03], [-4.68, 7.31, 11.34], [-1.12, 13.97, 12.25], [-1.1, 11.45, 12.57], [-4.67, 8.63, 13.5], [1.22, 10.86, 13.78], [-1.16, 12.77, 14.71], [-1.14, 10.25, 15.04], [-4.7, 7.43, 15.95], [1.27, 9.62, 16.25], [-1.11, 11.62, 17.15], [-5.95, 9.11, 17.36], [1.22, 10.92, 18.3], [-3.55, 8.43, 18.7], [-1.34, 10.45, 19.5], [-0.03, 12.62, 19.54], [0.83, 10.79, 20.7], [-4.72, 8.7, 6.72], [-2.22, 11.49, 7.3], [1.26, 4.31, 7.64], [-4.68, 11.0, 8.44], [3.68, 3.76, 9.05], [-2.27, 10.4, 9.79], [1.22, 3.17, 10.06], [-4.74, 9.87, 11.03], [-3.48, 12.04, 11.34], [1.24, 4.51, 12.25], [1.26, 1.99, 12.57], [3.64, 3.9, 13.5], [-3.54, 10.86, 13.78], [1.2, 3.32, 14.71], [-5.89, 10.25, 15.04], [-3.54, 12.18, 15.97], [-3.5, 9.67, 16.26], [1.22, 2.14, 17.24], [2.38, 4.3, 17.6], [-3.63, 10.97, 18.38], [-2.38, 13.16, 18.76], [-5.79, 10.28, 19.58], [2.43, 2.87, 20.47], [-2.56, 8.95, 21.07], [3.59, 3.97, 6.72], [0.13, 2.03, 7.3], [2.46, 9.04, 7.64], [3.64, 6.27, 8.44], [-1.08, 3.76, 9.05], [0.09, 0.94, 9.79], [2.42, 7.9, 10.06], [3.57, 5.14, 11.03], [-1.13, 2.58, 11.34], [2.44, 9.24, 12.25], [2.46, 6.72, 12.57], [-1.12, 3.9, 13.5], [4.78, 6.13, 13.78], [2.4, 8.04, 14.71], [2.42, 5.52, 15.04], [-1.19, 2.72, 15.99], [4.81, 4.94, 16.33], [2.48, 6.83, 17.31], [-2.35, 4.33, 17.63], [4.77, 6.24, 18.45], [0.07, 3.69, 18.98], [2.5, 5.57, 19.8], [3.1, 8.03, 20.64], [5.13, 5.19, 20.78], [-5.11, 9.29, 34.31], [-0.64, 12.84, 33.07], [-3.92, 7.72, 33.11], [5.29, 4.96, 31.7], [0.82, 1.41, 30.33], [-0.64, 12.84, 30.34], [-5.11, 9.29, 28.97], [-0.64, 12.84, 27.59], [0.82, 1.41, 27.6], [5.29, 4.95, 26.21], [0.82, 1.41, 24.84], [-3.63, 10.47, 24.83], [-5.16, 9.32, 23.37], [-0.65, 12.87, 21.8], [0.83, 1.5, 22.04], [-2.74, 6.14, 34.31], [1.73, 9.69, 33.07], [-1.55, 4.56, 33.11], [0.54, 11.26, 31.7], [-3.92, 7.72, 30.33], [1.73, 9.69, 30.34], [-2.74, 6.14, 28.97], [1.73, 9.69, 27.59], [-3.92, 7.72, 27.6], [0.54, 11.28, 26.22], [-3.94, 7.73, 24.82], [-1.26, 7.31, 24.86], [-2.72, 6.12, 23.49], [1.84, 9.51, 22.17], [-4.0, 7.6, 22.08], [-0.37, 2.99, 34.31], [4.1, 6.53, 33.07], [0.82, 1.41, 33.11], [2.91, 8.11, 31.7], [-1.55, 4.56, 30.33], [4.1, 6.53, 30.34], [-0.37, 2.99, 28.97], [4.1, 6.53, 27.59], [-1.55, 4.56, 27.6], [2.92, 8.11, 26.23], [-1.54, 4.56, 24.85], [1.14, 4.17, 24.84], [-0.33, 2.99, 23.51], [4.08, 6.59, 22.18], [-1.49, 4.54, 22.09], [-2.13, 11.66, 34.31], [-3.62, 10.48, 33.07], [-0.94, 10.08, 33.11], [2.31, 2.59, 31.7], [3.8, 3.77, 30.33], [-3.62, 10.47, 30.34], [-2.13, 11.66, 28.97], [-3.62, 10.47, 27.59], [3.8, 3.78, 27.6], [2.32, 2.59, 26.22], [3.8, 3.77, 24.82], [-0.64, 12.85, 24.76], [-2.12, 11.67, 23.45], [-3.66, 10.6, 22.07], [3.81, 3.83, 22.06], [0.24, 8.5, 34.31], [-1.25, 7.32, 33.07], [1.43, 6.93, 33.11], [-2.43, 8.9, 31.7], [-0.95, 10.08, 30.33], [-1.25, 7.32, 30.34], [0.24, 8.5, 28.97], [-1.25, 7.32, 27.59], [-0.95, 10.08, 27.6], [-2.45, 8.9, 26.22], [-0.95, 10.08, 24.89], [1.74, 9.69, 24.88], [0.22, 8.5, 23.54], [-1.23, 7.3, 22.07], [-0.88, 10.11, 22.19], [2.61, 5.35, 34.31], [1.12, 4.17, 33.07], [3.8, 3.78, 33.11], [-0.06, 5.75, 31.7], [1.42, 6.93, 30.33], [1.12, 4.17, 30.34], [2.61, 5.35, 28.97], [1.12, 4.17, 27.59], [1.43, 6.93, 27.6], [-0.06, 5.74, 26.23], [1.43, 6.93, 24.82], [4.11, 6.53, 24.89], [2.6, 5.35, 23.47], [1.17, 4.16, 22.03], [1.45, 6.91, 22.03]], "largest_force_eV_per_A": 0.079}, "notes_on_the_results": {"warnings": ["The joined cell has rearranged, moving an atom of Si in TiSi₂ by 1.3 Å, and another search could end elsewhere."]}, "run_times": ["structure search with the learned potential PET-MAD and D3 (186 atoms): 522 s on 16 vCPUs (AMD EPYC).", "r²SCAN+rVV10 relaxation of a slab in our DFT code, 3 runs (90 to 186 atoms): 106 to 416 s each on 16 vCPUs (AMD EPYC).", "r²SCAN+rVV10 single point of a slab in our DFT code (186 atoms): 222 s on 60 vCPUs (AMD EPYC).", "r²SCAN+rVV10 single point of a slab in our DFT code, 2 runs (90 to 96 atoms): 79 to 132 s each on 16 vCPUs (AMD EPYC)."]}